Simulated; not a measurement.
{"formula": "RbTlGeSe2S", "space_group": "C2/m", "property": "relaxed structure and formation energy", "method": {"name": "r²SCAN+rVV10", "program": "our DFT code"}, "notes": ["The values with spin–orbit coupling rest on a further run, with no atom moved. All the others leave it out. In our tests on six compounds, our DFT code and VASP differed by 0.01 eV per atom on average in the coupling's effect on the formation energy.", "The hull is built from a list of measured and predicted phases of these elements, in the same method. Most of those were relaxed by a learned potential and then loosely by DFT, which in a few left the potential's cell as it was.", "Without spin–orbit coupling, which lowers free atoms of Tl, Pb, Bi and Po, the cohesive energy is too high.", "A label such as Se1 counts that element's sites, in the structure's order.", "Our list of phases has no other structure of this formula, so none was compared.", "The gap in r²SCAN+rVV10 is typically 20 to 30% too narrow, by our tests."], "structure": {"cell": {"a": 13.204, "b": 6.858, "c": 9.783, "beta": 124.95}, "sites": [["Rb", "4i", 0.2176, 0, 0.8372], ["Tl", "4i", 0.397, 0, 0.6133], ["Ge", "4i", 0.1129, 0, 0.1852], ["Se", "4i", 0.1021, 0, 0.4118], ["Se", "4i", 0.3119, 0, 0.2507], ["S", "4g", 0, 0.2445, 0]], "relaxed_in": "r²SCAN+rVV10", "before_relaxation": {"source": "a calculated one from the Open Quantum Materials Database", "space_group": "P-1", "cell": {"a": 7.022, "b": 7.385, "c": 9.004, "alpha": 74.21, "beta": 67.08, "gamma": 65.88}, "sites": [["Rb", "2i", 0.2282, 0.4222, 0.1722], ["Tl", "2i", 0.3795, 0.813, 0.3982], ["Ge", "2i", 0.116, 0.9535, 0.8198], ["Se", "2i", 0.1455, 0.197, 0.5895], ["Se", "2i", 0.2779, 0.6221, 0.7596], ["S", "2i", 0.2446, 0.9781, 0.0113]]}}, "values": {"formation_energy_eV_per_atom": -0.773, "energy_above_hull_meV_per_atom": 0, "cohesive_energy_eV_per_atom": 3.39, "band_gap_eV": 1.79, "gap_is_direct": false, "least_direct_gap_eV": 2.1, "density_g_per_cm3": 5.05, "volume_Å3_per_atom": 30.25, "magnetic_order": "none", "formation_energy_with_spin_orbit_eV_per_atom": -0.75, "band_gap_with_spin_orbit_eV": 1.75, "least_direct_gap_with_spin_orbit_eV": 2.03, "dimensions_of_bonding": 3, "is_polar": false, "nearest_neighbours_Å": {"Ge–S": 2.29, "Ge–Se": 2.3, "Tl–Se": 3.05, "Rb–Se": 3.46}, "neighbours": {"Rb": "5 Se at 3.46 to 3.52 Å and 2 S at 3.56 Å", "Tl": "5 Se at 3.05 to 3.44 Å", "Ge": "2 S at 2.29 Å and 2 Se at 2.30 and 2.32 Å [GeS₂Se₂ tetrahedron, angles 94 to 115°]", "Se1": "1 Ge at 2.30 Å, 3 Tl (1 at 3.20 and 2 at 3.44 Å) and 2 Rb at 3.46 and 3.52 Å", "Se2": "1 Ge at 2.32 Å, 2 Tl at 3.05 and 3.27 Å and 3 Rb (1 at 3.48 and 2 at 3.50 Å)", "S": "2 Ge at 2.29 Å (86° apart) and 2 Rb at 3.56 Å"}, "shortest_distances_of_other_pairs_Å": {"Ge–Ge": 3.11, "Tl–S": 3.65, "Tl–Ge": 3.69}, "lowest_mixture_of_other_formulas": [{"formula": "RbTlGeSe3", "space_group": "P-1", "share_of_atoms": 0.5, "formation_energy_eV_per_atom": -0.74, "structure_is_from": "OQMD"}, {"formula": "Rb2Ge2S5", "space_group": "C2/c", "share_of_atoms": 0.188, "formation_energy_eV_per_atom": -0.922, "structure_is_from": "the Materials Project"}, {"formula": "Tl4GeSe4", "space_group": "C2/c", "share_of_atoms": 0.188, "formation_energy_eV_per_atom": -0.457, "structure_is_from": "the Materials Project"}, {"formula": "Rb2GeS3", "space_group": "C2/m", "share_of_atoms": 0.125, "formation_energy_eV_per_atom": -1.125, "structure_is_from": "the Materials Project"}], "energy_above_that_mixture_meV_per_atom": -4}, "notes_on_the_results": {"notes": ["DFT reaches this structure both by itself and after a learned potential has taken the relaxation's first steps. No distortion of lower symmetry was looked for, except any that an order of spins or orbitals brings, so the crystal may be unstable against one.", "The crystal's relaxation began in space group P-1 with 12 atoms in the primitive cell, and ended within 0.03 Å of the higher symmetry of space group C2/m.", "Through its 5 Se, Tl shares edges with 3 Tl and 1 Ge, and corners with 2 Tl (Tl–Se–Tl 172°) and 3 Ge. Through its 2 Se and 2 S, Ge shares edges with 1 Tl and 1 Ge, and corners with 3 Tl. That count leaves out Rb.", "The formation energy is relative to bcc Rb, hcp Tl, diamond Ge, trigonal Se and orthorhombic S₈.", "No moments survive from a start with parallel spins.", "The band gap is indirect, from the zone-boundary point k = (0.5, 0.5, 0) to a point near k = (0, 0, 0.31). The least direct gap lies at the zone-boundary point k = (0.5, 0.5, 0). Here k is in the reciprocal axes of the conventional cell."], "on_the_method": {"known_error": "On compounds with a large volume per atom in our tests, it missed measured formation enthalpies by 0.06 eV per atom and volumes by 1.7% on average. Its competing phases and elements may have used any of our builds. Put on one zero, their energies agreed within 0.13 meV per atom in nine of ten, but about one magnetic run in fifty ended in another state."}}, "run_times": {"relaxation_and_ground_state": ["The learned potential PET-MAD, first guess at the structure, which DFT may not use (12 atoms): 13 s on 4 vCPUs (AMD EPYC).", "Our DFT code, r²SCAN+rVV10 single point, 2 runs (12 atoms, 36 k-points, spin-polarised): 23 to 25 s each on 16 vCPUs.", "Our DFT code, r²SCAN+rVV10 single point (12 atoms, 18 k-points): 11 s on 4 vCPUs (Intel Xeon).", "Our DFT code, r²SCAN+rVV10 relaxation, 4 runs (12 atoms): from 17 s (36 k-points, 5 steps) to 36 s (120 k-points, 2 steps) on 16 vCPUs (Intel Xeon), summing to 99 s.", "Our DFT code, r²SCAN+rVV10 single point with band energies, 3 runs (12 atoms, 36 k-points): from 10 s (bands at 61 k-points) to 31 s (bands at 130 k-points) on 16 vCPUs (Intel Xeon), summing to 57 s.", "Our DFT code, r²SCAN+rVV10+SOC single point with band energies (12 atoms, 18 k-points, bands at 15 k-points): 19 s on 16 vCPUs (Intel Xeon).", "Together these used 61 vCPU-minutes."]}}